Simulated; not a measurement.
{"material": "amorphous Si₇₂B₂₈ oxide", "family": "silicate glasses and oxynitrides", "design": {"base": "Si", "second": "B", "second_percent": 28, "third": null, "third_percent": 0, "fourth": null, "fourth_percent": 0, "nitrogen": 0}, "nominal_atomic_percent": {"B": 9.79, "O": 65.03, "Si": 25.17}, "method": "One cell of this glass, which learned potentials quenched from the melt and DFT then relaxed. One cell's values scatter about the glass's. Springs kept the hot anions from pairing. So fast a quench leaves more disorder than a real glass has, and the composition may really crystallise or unmix. VASP then calculated the cells in r²SCAN+rVV10 at one k-point, without spin. A learned potential proposes how the ions follow a strain or a field, and directions in which it slides are pinned. That can leave one cell's modulus a fifth too high. The moduli are Voigt's averages, an upper bound. Neighbours are counted within 1.32 times the cation's usual distance to its three nearest anions, and their means are over the cations. The mean bond length averages each kind of bond's median. The formation energy is from the elements' crystals and molecules, with no correction. The electrons' responses are plain r²SCAN's. The spectrum is of independent electrons on a finer mesh, with the empty bands raised by HSE06's shift. Tauc's line is fitted where α is 30,000 to 200,000 per cm, and no gap is given where it ends well below the cells' lowest transitions. The index is at 633 nm, from ε∞ in a finite field, with that spectrum's dispersion.", "check_against_measurements": {"summary": "Against measurements on dense films and bulk glasses of oxides and oxynitrides, this method's mean error, and its root-mean-square error in a change, were: density 1% low and 5% (45 cases); Young's modulus 18% low and 21% (29 cases); index 1% high and 3% (34 cases); dielectric constant κ 3% low and 37% (76 cases); Tauc gap 13% low and 23% (31 cases, and 1 with no value). Over amorphous materials of all sorts, they were 1% high and 2% for 50 bond lengths, and 1% high and 13% for 53 coordination numbers. No formation energy or thermal conductivity was compared.", "properties": {"density": {"bar": "met", "least_change_taken_as_resolved": "12%"}, "Young's modulus": {"bar": "missed, with an error in a change of 21% (23% among films), against a bar of 11% and 64% for predicting no change", "least_change_taken_as_resolved": "26%"}, "refractive index": {"bar": "missed, with an error in a change of 4.1% among films, against a bar of 3.5% and 19% for predicting no change", "least_change_taken_as_resolved": "7%"}, "dielectric constant κ": {"bar": "missed, with an error in a change of 37% (45% among films), against a bar of 15% and 90% for predicting no change", "least_change_taken_as_resolved": "57%"}, "Tauc gap": {"bar": "missed, with an error in a change of 23%, against a bar of 9% and 39% for predicting no change", "least_change_taken_as_resolved": "26%"}, "mean bond length": {"bar": "missed, with an error in a change of 2.7% among films, against a bar of 2% and 22% for predicting no change", "least_change_taken_as_resolved": "4%"}, "mean coordination number": {"bar": "missed, with an error in a change of 13% (15% among films), against a bar of 10% and 69% for predicting no change", "least_change_taken_as_resolved": "17%"}}}, "atoms_in_the_cell": {"B": 10, "O": 67, "Si": 26}, "density_g_per_cm3": 2.14, "youngs_modulus_gpa": 46.108, "mean_coordination": 3.722, "mean_bond_length_angstrom": 1.562, "formation_energy_ev_per_atom": -2.864, "static_dielectric_constant": 3.64, "refractive_index": 1.462, "tauc_gap_ev": 8.437, "bulk_modulus_gpa": 25.281, "shear_modulus_gpa": 19.276, "electronic_dielectric_constant": 2.115, "hse06_gap_between_levels_at_gamma_ev": 7.292, "failures": [], "structure_from_the_learned_potential": {"cubic_cell_side_angstrom": 11.415, "positions_angstrom": {"B": [[7.467, 9.919, 1.743], [7.592, 10.142, 10.768], [1.412, 6.525, 5.242], [1.751, 9.185, 2.653], [9.21, 4.084, 3.891], [3.989, 11.315, 1.06], [6.84, 1.24, 4.597], [3.781, 2.6, 6.957], [7.853, 5.375, 0.059], [2.264, 1.044, 0.05]], "O": [[5.187, 8.039, 10.812], [6.173, 10.279, 6.563], [7.101, 6.423, 3.52], [11.263, 1.207, 2.336], [11.329, 6.091, 1.703], [9.747, 8.892, 5.788], [4.796, 0.567, 1.922], [7.138, 6.481, 0.426], [4.589, 5.738, 0.396], [7.203, 4.334, 10.878], [4.719, 3.528, 6.62], [7.566, 9.364, 0.498], [0.776, 10.111, 2.436], [10.691, 4.519, 6.905], [0.311, 6.84, 5.964], [6.494, 10.19, 9.963], [3.519, 5.765, 6.844], [6.156, 5.582, 5.892], [11.12, 3.579, 1.091], [8.708, 6.43, 5.533], [3.203, 1.27, 10.495], [9.836, 1.501, 0.197], [2.4, 3.061, 3.775], [1.985, 6.175, 0.051], [10.728, 11.063, 6.92], [2.384, 7.442, 5.007], [8.212, 0.222, 7.459], [3.089, 3.828, 10.686], [9.267, 4.636, 2.658], [7.716, 0.159, 4.738], [5.97, 8.328, 4.798], [1.128, 5.798, 8.199], [7.355, 11.283, 1.825], [0.817, 2.58, 5.878], [7.449, 9.106, 2.836], [2.538, 7.938, 8.001], [3.354, 2.526, 8.255], [0.88, 9.505, 5.546], [10.121, 1.085, 9.026], [9.767, 2.123, 6.614], [2.644, 0.224, 1.072], [1.732, 7.977, 2.006], [4.087, 9.783, 9.036], [5.42, 7.688, 2.054], [5.082, 8.076, 7.31], [6.291, 1.478, 5.853], [5.361, 2.709, 9.954], [6.503, 1.826, 3.432], [7.816, 1.9, 10.006], [1.581, 0.628, 4.216], [8.707, 10.844, 10.474], [10.585, 10.969, 4.283], [4.457, 10.354, 0.226], [1.043, 1.621, 11.407], [9.218, 5.332, 0.229], [3.539, 5.973, 9.396], [1.501, 5.244, 4.806], [6.554, 2.224, 0.875], [9.987, 6.961, 7.73], [8.024, 4.159, 4.59], [7.625, 8.168, 7.048], [2.716, 9.477, 3.612], [3.23, 1.789, 5.996], [3.346, 9.687, 6.292], [10.312, 3.515, 4.437], [2.421, 5.395, 2.41], [4.114, 4.963, 4.421]], "Si": [[3.757, 2.627, 9.816], [7.445, 5.641, 4.896], [11.186, 1.976, 0.923], [1.494, 6.436, 1.57], [3.298, 5.42, 10.885], [2.012, 1.997, 4.953], [11.224, 5.995, 7.257], [6.325, 1.1, 1.997], [2.367, 9.075, 5.151], [2.669, 6.329, 8.103], [4.643, 4.987, 5.961], [10.758, 3.21, 5.966], [5.601, 6.997, 0.576], [9.064, 7.636, 6.548], [6.734, 2.8, 10.788], [9.741, 0.781, 7.491], [3.763, 8.939, 7.688], [5.03, 9.579, 10.35], [10.252, 4.911, 1.402], [7.123, 0.117, 6.295], [10.81, 10.093, 5.631], [6.467, 7.895, 3.294], [2.647, 4.655, 3.813], [9.111, 0.98, 10.282], [6.246, 8.673, 6.37], [0.371, 0.031, 3.295]]}}, "structure_relaxed_by_dft": {"cubic_cell_side_angstrom": 11.401, "positions_angstrom": {"B": [[7.468, 9.9, 1.752], [7.588, 10.132, 10.759], [1.427, 6.521, 5.229], [1.755, 9.174, 2.642], [9.2, 4.08, 3.884], [3.977, 11.289, 1.083], [6.837, 1.253, 4.599], [3.772, 2.589, 6.949], [7.84, 5.371, 0.065], [2.256, 1.042, 0.064]], "O": [[5.174, 8.025, 10.798], [6.158, 10.272, 6.554], [7.077, 6.408, 3.517], [11.245, 1.213, 2.332], [11.318, 6.096, 1.703], [9.734, 8.885, 5.787], [4.793, 0.542, 1.948], [7.122, 6.475, 0.438], [4.574, 5.728, 0.401], [7.194, 4.322, 10.879], [4.702, 3.529, 6.619], [7.572, 9.354, 0.503], [0.77, 10.095, 2.434], [10.681, 4.514, 6.885], [0.327, 6.833, 5.96], [6.476, 10.19, 9.968], [3.5, 5.765, 6.82], [6.148, 5.581, 5.896], [11.109, 3.586, 1.095], [8.7, 6.428, 5.516], [3.21, 1.268, 10.507], [9.812, 1.517, 0.195], [2.401, 3.047, 3.754], [1.981, 6.18, 0.03], [10.746, 11.047, 6.914], [2.401, 7.439, 4.995], [8.225, 0.198, 7.448], [3.072, 3.822, 10.671], [9.254, 4.644, 2.654], [7.713, 0.161, 4.74], [5.938, 8.313, 4.798], [1.128, 5.786, 8.195], [7.349, 11.266, 1.839], [0.828, 2.576, 5.862], [7.44, 9.082, 2.844], [2.527, 7.931, 7.995], [3.336, 2.509, 8.246], [0.884, 9.484, 5.515], [10.122, 1.091, 9.015], [9.762, 2.109, 6.593], [2.632, 0.225, 1.093], [1.747, 7.969, 1.992], [4.072, 9.781, 9.035], [5.393, 7.682, 2.058], [5.064, 8.069, 7.313], [6.298, 1.49, 5.872], [5.348, 2.714, 9.931], [6.495, 1.836, 3.434], [7.799, 1.895, 9.979], [1.582, 0.613, 4.206], [8.702, 10.836, 10.454], [10.565, 10.961, 4.28], [4.433, 10.328, 0.244], [1.034, 1.618, 11.391], [9.21, 5.336, 0.226], [3.552, 5.96, 9.372], [1.508, 5.24, 4.784], [6.531, 2.199, 0.861], [9.977, 6.956, 7.72], [8.014, 4.15, 4.59], [7.608, 8.155, 7.038], [2.73, 9.478, 3.594], [3.233, 1.776, 5.979], [3.342, 9.688, 6.283], [10.304, 3.506, 4.422], [2.419, 5.38, 2.385], [4.115, 4.949, 4.409]], "Si": [[3.745, 2.619, 9.804], [7.432, 5.629, 4.894], [11.166, 1.983, 0.92], [1.496, 6.435, 1.554], [3.294, 5.414, 10.863], [2.018, 1.984, 4.936], [11.214, 5.987, 7.249], [6.316, 1.094, 2.004], [2.378, 9.071, 5.128], [2.667, 6.322, 8.091], [4.636, 4.985, 5.953], [10.753, 3.201, 5.95], [5.586, 6.988, 0.581], [9.05, 7.628, 6.541], [6.72, 2.795, 10.769], [9.748, 0.773, 7.481], [3.747, 8.941, 7.684], [5.013, 9.571, 10.351], [10.24, 4.919, 1.401], [7.121, 0.117, 6.296], [10.805, 10.078, 5.621], [6.446, 7.882, 3.296], [2.65, 4.643, 3.791], [9.101, 0.986, 10.263], [6.226, 8.664, 6.367], [0.364, 0.032, 3.286]]}}, "run_times": ["melt and quench on the learned potential PET-MAD-S 1.6, 6 runs (100 to 103 atoms): 3,117 to 4,830 s each on 4 vCPUs (AMD EPYC, Intel Xeon).", "r²SCAN+rVV10 relaxation in VASP, 6 runs (100 to 103 atoms): 241 to 648 s each on 16 vCPUs (AMD EPYC, Intel Xeon).", "r²SCAN response to a field in VASP, 4 runs (100 to 103 atoms): 569 to 1,687 s each on 16 vCPUs (AMD EPYC, Intel Xeon).", "r²SCAN response to a field in VASP (again, by damped steps, as the Born charges had missed their sum rule), 3 runs (100 to 103 atoms): 1,011 to 1,129 s each on 16 vCPUs (Intel Xeon).", "r²SCAN+rVV10 force constants in VASP, 4 runs (100 to 103 atoms): 409 to 739 s each on 16 vCPUs (AMD EPYC, Intel Xeon).", "r²SCAN+rVV10 elastic constants in VASP, 6 runs (100 to 103 atoms): 703 to 1,034 s each on 16 vCPUs (AMD EPYC, Intel Xeon).", "HSE06 levels in VASP, 4 runs (100 to 103 atoms): 112 to 147 s each on 16 vCPUs (AMD EPYC, Intel Xeon).", "r²SCAN optical spectrum in VASP, 4 runs (100 to 103 atoms): 348 to 717 s each on 16 vCPUs (AMD EPYC, Intel Xeon)."]}